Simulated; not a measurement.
{"formula": "Mn2FePd8", "space_group": "C2/m", "property": "Bader charges", "method": {"name": "r²SCAN, with Bader's analysis of the density", "program": "our DFT code", "known_error": "In our tests on over 100 crystals, our DFT code's and VASP's mean charges of an element differed by 0.01 e in the median, and by about 0.3 e at most, in perchlorates, where our DFT code's match a calculation with all the electrons."}, "notes": ["Sites are numbered by element in the order of the structure's list, and are given only where an element's atoms differ by 0.05 e or more.", "A Bader charge is not an oxidation state: in a salt it's usually smaller, and in an alloy it also counts how the atoms share the space.", "Our own script averages the atoms' charges, and gives any maximum of the density on a bond between two like atoms of a non-metal or metalloid to those atoms.", "Electrons between the atoms, as in an electride, count as an atom's unless the density has a maximum there.", "The remaining notes are on the crystal's structure and ground state.", "r²SCAN puts the magnetic metals Cr, Fe and Co too low in energy beside many of their compounds, so one that has been made can seem unstable, most of all where that element is among its competing phases.", "r²SCAN can give a metal moments that are too large, or that the real one lacks, and can choose the wrong order."], "structure": {"cell": {"a": 13.873, "b": 3.969, "c": 6.102, "beta": 105.64}, "sites": [["Mn", "4i", 0.2759, 0, 0.3547], ["Fe", "2a", 0, 0, 0], ["Pd", "4i", 0.0951, 0, 0.4516], ["Pd", "4i", 0.1784, 0, 0.914], ["Pd", "4i", 0.3596, 0, 0.812], ["Pd", "4i", 0.4573, 0, 0.2684]], "relaxed_in": "r²SCAN", "starting_structure": "a calculated one from the Alexandria database"}, "values": {"mean_charges_e": {"Mn": 0.9, "Fe": 0.85, "Pd": -0.33}, "charges_of_unlike_sites_e": {"Pd1": -0.36, "Pd2": -0.34, "Pd3": -0.37, "Pd4": -0.26}, "mean_basin_volumes_Å3": {"Mn": 11.0, "Fe": 11.0, "Pd": 16.1}}, "ground_state": {"method": "r²SCAN", "program": "our DFT code", "energy_above_hull_meV_per_atom": 24, "magnetic_order": "antiferromagnetic"}, "run_times": {"this_property": ["Our DFT code, r²SCAN single point with Bader charges (22 atoms, 280 k-points, spin-polarised): 2.6 min on 16 vCPUs (AMD EPYC)."]}}